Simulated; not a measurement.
{"material": "amorphous Hf₇₀Al₃₀ oxynitride with 32% N", "nominal_atomic_percent": {"Al": 11.56, "Hf": 26.98, "N": 19.67, "O": 41.79}, "how_its_cells_were_made": "The learned potential PET-MAD-S 1.6 cooled 6 melts of about 100 atoms (starting temperature 4000 to 4500 K) at 87 to 99 K/ps, with its pressure corrected to DFT's, to 45% of their starting temperature, and then to 300 K in a few ps. VASP, in r²SCAN+rVV10 without spin, then relaxed each glass's atoms and volume at 0 K. Springs kept the hot anions from pairing. So fast a quench leaves more disorder than a real glass has, and the composition may really crystallise or unmix.", "cells": 6, "density": {"method": "The volume that VASP's r²SCAN+rVV10 gave after the learned potential's quench.", "known_error": "It was 4% from the measured density (root mean square) in 45 oxide glasses and dense films.", "g_per_cm3": 8.34}, "thermal_conductivity": {"method": "Calculated by the harmonic theory of Allen and Feldman, in r²SCAN+rVV10 without spin, by our plane-wave PAW DFT code. That relaxed each cell's atoms again at its volume, to 0.003 eV/Å, and found its force constants by perturbation theory, at 500 eV and Γ. They were interpolated to 4×4×4 wavevectors, with the long-ranged forces of the Born charges. A mode's diffusivity sums its couplings to the others by the heat flux, and we gave that sum's delta function a Gaussian's standard deviation of 1.2 to 1.3 meV, which is four spacings of the lower half of the modes. The modes have Bose–Einstein statistics, and the structure is frozen at every temperature. Anharmonicity, the long free paths of sound waves, any electrons' heat and a film's interfaces are left out.", "known_error": "It usually reads low, and it failed its check on films. For about 55 bulk oxide glasses at room temperature, it gave a median 0.8 of the measured value, and 0.65 to 1.1 for eight in ten. About a quarter of those were measured as diffusivities, which we multiplied by our own heat capacities. For 19 oxide and nitride films the median was 0.8 too, but that range was 0.5 to 1.6, and it predicted the changes between one laboratory's films no better than assuming none. In–Zn and In–Ga–Zn oxides read 0.45 to 0.75, and no oxide of Hf or Zr could be checked. Other temperatures are nearly unchecked, and the cold values can be much lower still, as Si₃N₄'s was at 100 K.", "numerical_tests": "In tests on three to fourteen oxide cells each, other k-points, a higher cutoff or HSE06 moved the value at 300 K by under 2%. Twice the atoms moved Al₂O₃'s by 2%, and SiO₂'s by −1 ± 8%. VASP's force constants, with our own sum, agreed within 3% in two cells.", "at_300_k_w_per_m_k": 0.808, "its_standard_error_over_the_cells": 0.01, "by_cell_at_300_k_w_per_m_k": {"1": 0.817, "2": 0.805, "3": 0.807, "4": 0.855, "5": 0.787, "6": 0.776}, "thermal_diffusivity_at_300_k_mm2_per_s": 0.325, "by_temperature_w_per_m_k": {"100 K": 0.371, "150 K": 0.522, "200 K": 0.645, "250 K": 0.738, "300 K": 0.808, "400 K": 0.897, "500 K": 0.948, "600 K": 0.98}}, "minimum_thermal_conductivity": {"method": "Cahill and Pohl's formula, for comparison, with the speeds of sound from Voigt's averages of VASP's r²SCAN+rVV10 elastic constants. For those a learned potential proposed how the ions follow a strain.", "known_error": "For about 75 oxides and nitrides, the value at 300 K was a median 1.0 times the measured one, and 0.7 to 1.6 for eight in ten. Such cells' Young's moduli average about a fifth under the measured ones, so the speeds are probably a tenth low.", "longitudinal_and_transverse_speeds_km_per_s": [5.29, 2.76], "at_300_k_w_per_m_k": 1.0, "at_high_temperature_w_per_m_k": 1.1}, "thermodynamics": {"method": "Our harmonic sums over the same r²SCAN+rVV10 modes of our DFT code, at constant volume.", "known_error": "They weren't checked against measurements. They leave out anharmonicity, expansion, the glass transition and the configurational entropy.", "heat_capacity_j_per_g_k": {"100 K": 0.118, "150 K": 0.179, "200 K": 0.229, "250 K": 0.268, "300 K": 0.298, "400 K": 0.337, "500 K": 0.36, "600 K": 0.374}, "vibrational_entropy_at_300_k_j_per_k_and_mole_of_atoms": 18.6, "zero_point_energy_mev_per_atom": 74.0}, "vibrations": {"method": "Our sums over the same harmonic r²SCAN+rVV10 modes and Allen–Feldman diffusivities of our DFT code, with the cells pooled. A participation ratio is 1 where all atoms share a mode's energy equally.", "known_error": "They weren't checked against measurements. In four cells of various glasses, VASP's wavenumbers agreed within about 5 cm⁻¹ (root mean square). So small a cell describes the lowest band poorly, and overstates a localised mode's participation ratio.", "columns": ["per cent of the modes", "their mean diffusivity in mm²/s", "per cent of the conductivity at 300 K", "their mean participation ratio at Γ", "per cent of the infrared intensity at Γ, by the Born charges of every cell"], "by_wavenumber_per_cm": {"0 to 100": [8.7, 0.54, 19.7, 0.2, 0.6], "100 to 200": [17.7, 0.331, 23.9, 0.25, 3.4], "200 to 300": [13.1, 0.259, 12.8, 0.34, 12.6], "300 to 400": [12.9, 0.301, 13.0, 0.34, 20.7], "400 to 500": [13.3, 0.318, 12.3, 0.33, 21.6], "500 to 600": [12.1, 0.299, 8.9, 0.31, 18.9], "600 to 700": [9.4, 0.274, 5.2, 0.27, 11.9], "700 to 800": [8.1, 0.251, 3.3, 0.23, 6.3], "800 to 900": [4.1, 0.152, 0.8, 0.11, 3.4], "900 to 1000": [0.5, 0.072, 0.0, 0.04, 0.6], "1000 to 1100": [0.1, 0.041, 0.0, 0.02, 0.1]}}, "dielectric_response": {"method": "Perturbation theory in r²SCAN+rVV10 by our DFT code, on a shifted 2×2×2 mesh, with the ions' part from the harmonic modes at Γ. One soft mode can dominate that part in a cell, so these are medians over every cell.", "known_error": "These weren't themselves checked against measurements. In 356 oxide cells both constants were a median 2% above those of a method in VASP, whose static constant erred by about 25% against measured oxides. That one was 1.6 to 1.8 times too high for five of nine films with much La or Zr, and only 0.4 to 0.6 of the four highest measured constants, those of Nb₂O₅, SrTa₂O₆, LaLuO₃ and a bismuth borate.", "electronic_dielectric_constant": 4.89, "static_dielectric_constant": 18.9, "mean_born_charges_e": {"Al": 2.97, "Hf": 4.77, "N": -3.04, "O": -2.46}}, "run_times": ["r²SCAN+rVV10 relaxation, perturbation theory with a field and Allen–Feldman sums in our DFT code, 6 runs (96 to 101 atoms): 670 to 820 s each on 16 vCPUs (AMD EPYC)."]}